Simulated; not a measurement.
{"formula": "SrCoPH", "space_group": "P4/nmm", "property": "relaxed structure and formation energy", "method": {"name": "r²SCAN", "program": "dft", "known_error": "On magnetic metals in our tests, it missed measured formation enthalpies by 0.08 eV per atom and volumes by 2% on average. Its competing phases and elements may have used any of our builds. Put on one zero, their energies agreed within 0.13 meV per atom in nine of ten, but about one magnetic run in fifty ended in another state."}, "notes": ["A learned potential took the relaxation's first steps, and DFT finished it. No distortion of lower symmetry was looked for, except any that an order of spins or orbitals brings, so the crystal may be unstable against one.", "The hull is built from a list of measured and predicted phases of these elements, in the same method. Most of those were relaxed by a learned potential and then loosely by DFT, which in a few left the potential's cell as it was.", "In our tests the cohesive energies of 22 transition metals missed by 0.4 eV per atom on average, and a compound carries its elements' errors in proportion.", "The states at the Fermi level are averaged over about 0.1 eV.", "The formation energy leaves out zero-point energy, which matters with so much hydrogen.", "Our list of phases has no other structure of this formula, so none was compared.", "r²SCAN can give a metal moments that are too large, or that the real one lacks, and can choose the wrong order."], "caution": "Some of these results are doubtful; see the notes after them.", "values": {"formation_energy_eV_per_atom": -0.796, "energy_above_hull_meV_per_atom": 0, "cohesive_energy_eV_per_atom": 3.86, "band_gap_eV": 0.0, "states_at_fermi_level_per_eV_per_atom": 0.24, "unenhanced_sommerfeld_coefficient_mJ_per_K2_per_mol_of_atoms": 0.55, "density_g_per_cm3": 4.67, "volume_Å3_per_atom": 15.87, "magnetic_order": "ferromagnetic", "kind_of_order_is_decided_in_this_method": false, "net_moment_μB_per_formula_unit": 0.54, "dimensions_of_bonding": 3, "is_polar": false, "nearest_neighbours_Å": {"Co–P": 2.21, "Sr–H": 2.42}, "neighbours": {"Sr": "4 H at 2.42 Å and 4 P at 3.23 Å [SrH₄P₄ square antiprism; 1 more P at 3.89 Å]", "Co": "4 P at 2.21 Å and 4 Co at 2.73 Å [CoP₄ tetrahedron, angles 104 to 122°]", "P": "4 Co at 2.21 Å and 4 Sr at 3.23 Å", "H": "4 Sr at 2.42 Å"}, "shortest_distances_of_other_pairs_Å": {"Sr–Co": 3.41, "Sr–Sr": 3.86}, "lowest_mixture_of_other_formulas": [{"formula": "SrCo2P2", "space_group": "I4/mmm", "share_of_atoms": 0.526, "formation_energy_eV_per_atom": -0.845, "structure_is_from": "the Materials Project"}, {"formula": "Sr2CoH6", "space_group": "Fm-3m", "share_of_atoms": 0.355, "formation_energy_eV_per_atom": -0.567, "structure_is_by_analogy": true}, {"formula": "Sr5P3H", "space_group": "P6_3/mcm", "share_of_atoms": 0.118, "formation_energy_eV_per_atom": -1.199, "structure_is_by_analogy": true}], "energy_above_that_mixture_meV_per_atom": -8}, "structure": {"origin_choice": 2, "cell": {"a": 3.861, "c": 8.519}, "sites": [["Sr", "2c", 0.25, 0.25, 0.3296], ["Co", "2a", 0.75, 0.25, 0], ["P", "2c", 0.25, 0.25, 0.8733], ["H", "2b", 0.75, 0.25, 0.5]], "relaxed_in": "r²SCAN", "before_relaxation": {"source": "a calculated one, made by putting other elements into a structure from the Materials Project or the Crystallography Open Database and relaxing it with the learned potential PET-OMat", "space_group": "P4/nmm", "origin_choice": 2, "cell": {"a": 3.864, "c": 8.592}, "sites": [["Sr", "2c", 0.25, 0.25, 0.3309], ["Co", "2a", 0.75, 0.25, 0], ["P", "2c", 0.25, 0.25, 0.8701], ["H", "2b", 0.75, 0.25, 0.5]]}}, "notes_on_the_results": {"notes": ["Through its 4 P and 4 H, Sr shares faces with 4 Sr, edges with 4 Sr and 4 Co, and corners with 4 Sr and 8 Co. Through its 4 P, Co shares edges with 4 Sr and 4 Co, and corners with 8 Sr and 4 Co (Co–P–Co 122°).", "The formation energy is relative to fcc Sr (ferromagnetic in r²SCAN, unlike the real metal; the moments lower that metal by about 8 meV per Sr atom), ferromagnetic fcc Co (lower in r²SCAN than its usual form), black P (measured enthalpies usually start from red P or else from white P, which lies higher) and H₂ molecules.", "The relaxed crystal is itself among the listed phases, one from Alexandria.", "The magnetic order is undecided, since the lowest states are too close to rank with confidence."]}, "run_times": {"relaxation_and_ground_state": ["r²SCAN single point, 7 runs: from 9 s (8 atoms, 72 k-points, spin-polarised) to 16 s (8 atoms, 648 k-points, spin-polarised) on 4 vCPUs, summing to 80 s.", "r²SCAN single point, 8 runs (spin-polarised): from 8 s (16 atoms, 128 k-points, light settings) to 29 s (32 atoms, 64 k-points, light settings) on 16 vCPUs (Intel Xeon), summing to 2.0 min.", "r²SCAN relaxation, 3 runs (spin-polarised): from 10 s (8 atoms, 294 k-points, 6 steps) to 19 s (16 atoms, 324 k-points, 5 steps) on 16 vCPUs (Intel Xeon), summing to 42 s.", "r²SCAN single point (8 atoms, 256 k-points, spin-polarised, light settings): 23 s on 4 vCPUs (Intel Xeon).", "r²SCAN single point (32 atoms, 64 k-points, spin-polarised, light settings): 26 s on 16 vCPUs (Intel Xeon).", "r²SCAN single point with band energies (8 atoms, 648 k-points, bands at 178 k-points, spin-polarised): 12 s on 16 vCPUs (Intel Xeon).", "Together these used 60 vCPU-minutes."]}}